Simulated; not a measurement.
{"formula": "LaMg6Si2", "space_group": "P4/mmm", "property": "optical response and colour of a metal", "method": {"name": "r²SCAN", "program": "dft", "known_error": "In our tests on 21 metals, its reflectance near 633 nm missed the measured one by 4 percentage points in the median, but by 19 to 28 in copper, TiN and AuAl₂, and in an earlier test by 38 in VN."}, "notes": ["The spectrum is that of independent particles, without local fields or spin–orbit coupling. The free electrons' damping isn't calculated, but taken as 0.1 eV. The transitions between bands are smeared by 0.1 eV, and their lifetimes, which would smooth peaks and dips, are left out.", "A reflectance is a flat surface's at normal incidence, and the colour is that of its mirror reflection in daylight. They and ε are means over polarisations. The film is free-standing and has that mean ε, and the sunlight is AM1.5G. The sphere is far smaller than the wavelength, and a value for a range is a mean over photon energy. The dip is the lowest clear local minimum from 390 to 750 nm, and its place is only rough.", "r²SCAN misplaces the f levels of La, so the transitions from or to them are unreliable.", "The lowest plasmon is taken as the first energy at which ε₁ rises through zero with an ε₂ under 2, or under 5 if that zero is sharp. The strongest peak of energy loss can lie far higher. Over 8 eV ε₁ often grazes zero, so the plasmon can be many eV wide, and another zero could have counted. Its energy hasn't been tested against measurement."], "values": {"unscreened_plasma_energy_of_free_electrons_eV": 3.83, "polarisation_of_plasmon_and_onset": "none, as they are those of the mean ε", "lowest_plasmon_eV": 12.69, "interband_onset_eV": null, "reflectance_percent": {"450 nm": 65, "550 nm": 69, "633 nm": 66, "650 nm": 65}, "permittivity_at_633_nm": {"ε1": -9.4, "ε2": 29}, "dip_in_reflectance": {"wavelength_nm": 690, "reflectance_percent": 64}, "interband_ε2": {"0.5 eV": 61, "0.75 eV": 59, "1 eV": 53, "1.25 eV": 43, "1.5 eV": 34, "2 eV": 29, "3 eV": 12, "5 eV": 3.2}, "plasmonic_quality_−ε1/ε2_at_633_nm": 0.32, "colour_CIELAB": {"L*": 86, "a*": -1, "b*": 2, "C*": 2}, "sunlight_absorbed_by_an_opaque_piece_percent": 32, "daylight_through_a_10_nm_film_percent": 17, "width_of_hyperbolic_range_eV": 0.0, "absorption_of_a_small_sphere_in_water_um2_per_um3": {"400 to 700 nm": 13, "700 to 1350 nm": 3.8}, "mean_interband_ε2_from_800_to_2500_nm": 50}, "structure": {"cell": {"a": 4.352, "c": 10.446}, "sites": [["La", "1a", 0, 0, 0], ["Mg", "1b", 0, 0, 0.5], ["Mg", "1d", 0.5, 0.5, 0.5], ["Mg", "4i", 0, 0.5, 0.2741], ["Si", "2h", 0.5, 0.5, 0.1141]], "relaxed_in": "r²SCAN", "starting_structure": "a calculated one from the Alexandria database"}, "ground_state": {"method": "r²SCAN", "program": "dft", "energy_above_hull_meV_per_atom": 16, "magnetic_order": "none"}, "notes_on_the_results": {"notes": ["The mean ε₁ first rises through zero at 0.68 eV, but with an ε₂ of 62 that is too damped to count as a plasmon. The lowest zero that is sharp, or has little loss, is the plasmon at 12.69 eV.", "The mean ε₂ of the transitions between bands is already over 1 at 0.3 eV, the lowest energy that is looked at, so no onset is given. A clear window, in which it stays under 1 just above the plasmon, is looked for only where the plasmon lies under 5 eV.", "At 633 nm, depending on the polarisation, it reflects 65% across c and 68% along c, a contrast of 3 points.", "The absorption of a small sphere of it in water has no strong, clear peak between 0.5 and 5 eV, but rises to 155 μm² per μm³ by 5 eV. The sphere's plasmon needs ε₁ near −3.5 and a small ε₂.", "From 0.52 eV to 0.72 eV, ε₁ is negative for one polarisation and positive for another, and that is the widest of several such stretches. But to count as hyperbolic it has to be larger in size than ε₂ in both, and no such range is 0.05 eV wide. Within that stretch it comes nearest at 0.66 eV, where ε is −4.7 + 55i across c and 6.0 + 79i along c."]}, "run_times": {"this_property": ["r²SCAN single point with independent-particle optics (9 atoms, 294 k-points, 147-point k-mesh for the optics, 110 bands, k·p interpolation between the k-points): 52 s on 4 vCPUs (AMD EPYC)."]}}